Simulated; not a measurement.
{"formula": "Mg2Rh3In5", "space_group": "C2/c", "property": "orbital make-up of the electronic states", "method": {"name": "r²SCAN, with Löwdin's projections of the states", "program": "our DFT code", "known_error": "In our tests on 61 crystals, our DFT code and VASP agreed within 0.05 eV on a centre and 1 point on a share nine times in ten, but another choice of orbitals often changes a share by 10 to 60% of itself, and typically moves a centre by 0.1 eV, or by 0.3 for an early metal's d and 0.7 for a metal's p."}, "notes": ["Our DFT code projects the states on free atoms' orbitals, made orthogonal by Löwdin's method, and our own script averages over energy, so counts and shares are approximate.", "A shell's centre is the mean energy of the middle 80% of its filled states, over all its element's atoms, and its marks are the means around their 10% and 90% points. Its count includes its share of the bonds, so a formally empty shell has one too.", "Energies are from the Fermi level, and states are counted down to −12 eV, or −17 for In 5s and In 5p. A shell may have gaps between its marks, so its centre is a mean and needn't be a level. Weight in a distant band can pull a mark far out, and the centre too.", "Densities of states are of both spins, and are converged to about 5%, except beside narrow peaks and in dips. Those at the Fermi level are averaged over about 0.1 eV, so beside a steep edge they take in its tail.", "The rest of the states lies in shells that aren't named, such as most elements' outer s, or in no orbital, as between the atoms. Most metals' empty p shells aren't projected on, so their neighbours' counts and shares take in part of that weight.", "These states are calculated without spin–orbit coupling, which would split In 5p."], "values": {"filled_shells": {"Rh 4d": {"electrons_per_atom": 8.6, "centre_eV": -2.37, "lower_mark_eV": -4.0, "upper_mark_eV": -1.1}, "In 5s": {"electrons_per_atom": 1.1, "centre_eV": -5.94, "lower_mark_eV": -8.7, "upper_mark_eV": -2.2}, "In 5p": {"electrons_per_atom": 2.2, "centre_eV": -3.45, "lower_mark_eV": -7.3, "upper_mark_eV": -0.8}}, "states_at_the_fermi_level_per_eV_per_atom": 0.28, "mean_states_per_eV_per_atom_in_ranges_from_the_fermi_level": {"−1.5 to 0 eV": 0.49, "−0.3 to 0 eV": 0.31, "0 to 0.3 eV": 0.3, "0 to 1.5 eV": 0.37}, "shares_at_the_fermi_level_percent": {"In 5p": 45, "Rh 4d": 35, "In 5s": 9, "the rest": 12}, "states_at_the_fermi_level_per_eV_per_atom_of_its_element": {"Rh 4d": 0.33, "In 5s": 0.048, "In 5p": 0.25}}, "structure": {"cell": {"a": 10.789, "b": 13.636, "c": 5.618, "beta": 107.82}, "sites": [["Mg", "8f", 0.1156, 0.2065, 0.0331], ["Rh", "4e", 0, 0.5059, 0.25], ["Rh", "8f", 0.1247, 0.1531, 0.5223], ["In", "4e", 0, 0.9942, 0.25], ["In", "8f", 0.1209, 0.3468, 0.5504], ["In", "8f", 0.2077, 0.4391, 0.1131]], "relaxed_in": "r²SCAN", "starting_structure": "a calculated one from the Alexandria database"}, "ground_state": {"method": "r²SCAN", "program": "our DFT code", "energy_above_hull_meV_per_atom": 90, "magnetic_order": "none"}, "notes_on_the_results": {"notes": ["Within 1.5 eV of the Fermi level the density of states, per eV and atom and averaged over about 0.1 eV, is highest (0.80) at the lower end of that range. Within 1.5 eV of the Fermi level it is lowest (0.28) at −0.05 eV."]}, "run_times": {"this_property": ["Our DFT code, r²SCAN single point with density of states (20 atoms, 175 k-points, 768-point k-mesh for the density of states): 2.9 min on 16 vCPUs (Intel Xeon)."]}}